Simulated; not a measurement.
{"formula": "RuCu5Zn6", "space_group": "Immm", "property": "Mössbauer parameters", "of": {"nucleus": "99Ru"}, "method": {"name": "r²SCAN", "program": "dft", "known_error": "In our tests its isomer shifts missed 11 measured ones by 0.06 mm/s on average, of a range of 1.9."}, "notes": ["The parameters are for atoms at rest. Velocities are for the γ ray of 89.4 keV. The coupling is eQVzz, for the excited level's tabulated quadrupole moment Q of +231 mb (Stone, IAEA, INDC(NDS)-0833, 2021).", "The isomer shift is against Ru metal, from the density at the nucleus by a straight line that is fitted to the measured shifts of 11 sites. Four of those are complex ions, which we calculated in salts of our own choice. We haven't compared this nucleus's calculated couplings with measured ones."], "caution": "Some of these results are doubtful; see the notes after them.", "values": {"sites": {"Ru": {"isomer_shift_mm_per_s": -0.53, "quadrupole_coupling_mm_per_s": -0.21, "Vzz_1e21_V_per_m2": -2.72, "asymmetry": 0.61, "Vzz_axis": "along c"}}}, "structure": {"cell": {"a": 4.221, "b": 5.639, "c": 12.754}, "sites": [["Ru", "2a", 0, 0, 0], ["Cu", "2d", 0.5, 0, 0.5], ["Cu", "4i", 0, 0, 0.3328], ["Cu", "4j", 0.5, 0, 0.164], ["Zn", "4h", 0, 0.245, 0.5], ["Zn", "8l", 0, 0.2507, 0.1686]], "relaxed_in": "r²SCAN", "starting_structure": "a calculated one from the Alexandria database"}, "ground_state": {"method": "r²SCAN", "program": "dft", "energy_above_hull_meV_per_atom": 33, "magnetic_order": "none"}, "notes_on_the_results": {"notes": ["At Ru, a coarser mesh of k-points changes the quadrupole coupling by 0.02 mm/s.", "By Löwdin's projections, Ru's d orbitals hold 8.07 electrons, and dxy + dx²−y² − (dxz + dyz)/2 − dz² is −0.05, with z along the axis of Vzz. These counts move charge from anions to cations, so they compare only between sites with like neighbours, and to about 0.03 electron. A positive imbalance makes Vzz more positive, but uneven p orbitals, which aren't counted, often outweigh it."]}, "run_times": {"this_property": ["r²SCAN single point with electric field gradients (12 atoms, 1,296 k-points): 23 s on 16 vCPUs (AMD EPYC).", "r²SCAN single point with electric field gradients (12 atoms, 576 k-points): 43 s on 4 vCPUs (AMD EPYC).", "r²SCAN single point (12 atoms, 576 k-points): 56 s on 4 vCPUs (AMD EPYC).", "Together these used 13 vCPU-minutes."]}}